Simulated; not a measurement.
{"formula": "BeF2", "space_group": "P6_222", "property": "dielectric response", "method": {"name": "r²SCAN perturbation theory, at 0 K", "program": "dft", "known_error": "In our tests against measurements, in r²SCAN, electronic permittivities of main-group and closed-shell compounds were typically 4% too high (65 crystals)."}, "notes": ["The indices and the reflectance, at normal incidence, hold well below the gap and above the vibrations, and the polarisability is by Clausius and Mossotti's relation. A single permittivity is a mean over directions, and the single index and the reflectance follow from the mean electronic permittivity. The principal indices are listed lowest first, and the birefringence is their spread.", "Tensors have x along a and y in the plane of a and b, and a Born tensor is that of the atom at its site's listed position, with a row for each direction of the field.", "The listed frequencies are harmonic, at Γ and transverse, with each degenerate set given once, and a negative one is imaginary. Stability away from Γ wasn't calculated.", "The remaining notes are on the crystal's structure and ground state.", "A real form can lie above another if it is made at high pressure or temperature. DFT can also misrank two forms, as r²SCAN puts rutile above anatase, and hcp Co above bcc.", "The gap of a halide in r²SCAN is typically 25 to 35% too narrow, by our tests."], "caution": "The crystal's structure or ground state is in some doubt; see the notes after the results.", "values": {"static_permittivity": null, "electronic_permittivity": 1.71, "ionic_permittivity": null, "refractive_index": 1.31, "principal_refractive_indices": [1.308, 1.308, 1.311], "birefringence": 0.002, "reflectance_below_the_gap": 0.018, "electronic_polarisability_Å3_per_formula_unit": 1.67, "static_permittivity_tensor": null, "electronic_permittivity_tensor": [[1.71, 0, 0], [0, 1.71, 0], [0, 0, 1.72]], "born_charges_e": [{"site": "Be", "mean": 1.86, "tensor": [[1.77, 0, 0], [0, 1.94, 0], [0, 0, 1.88]]}, {"site": "F", "mean": -0.93, "tensor": [[-1.23, 0, 0.44], [0, -0.62, 0], [0.44, 0, -0.94]]}], "infrared_active_frequencies_cm-1": [37, 370, 376, 778, 778, 820], "permittivity_that_each_adds": null, "other_optical_frequencies_cm-1": [-61, 178, 286, 291, 324, 353, 608, 790, 830, 890], "highest_polar_longitudinal_frequency_cm-1": 987}, "measured": ["Measured on BeF2 (amorphous): refractive index 1.275 (visible light, printed wavelength doubtful).", "Measured on BeF2 (phase not stated): refractive index 1.33 (at 590 nm)."], "structure": {"cell": {"a": 4.862, "c": 5.33}, "sites": [["Be", "3c", 0.5, 0, 0], ["F", "6j", 0.2093, 0.4186, 0.5]], "relaxed_in": "r²SCAN", "starting_structure": "a calculated one from the Materials Project"}, "ground_state": {"method": "r²SCAN", "program": "dft", "energy_above_hull_meV_per_atom": 10, "magnetic_order": "none"}, "notes_on_the_results": {"notes": ["The static permittivity is too unsure to count as a result. A vibration at Γ is imaginary, at 61i cm⁻¹, so in r²SCAN the crystal would distort, unless zero-point motion or heat holds it. The ions' response holds only at a minimum. Moving the atoms along the vibration at 61i cm⁻¹ would lower the space group to P3_221. As calculated, the static permittivity would be 3.25 in the plane of a and b and 3.34 along c, with a mean of 3.28.", "The lowest optical vibration's kinetic energy is 97% F, and the highest one's 68% Be and 32% F.", "The remaining notes are on the crystal's structure and ground state.", "The crystal lies 10 meV per atom above another structure of this formula, a measured one (COD 4324085) in space group P3_121."]}, "run_times": {"this_property": ["r²SCAN DFPT Γ-point phonons, permittivity and Born charges with their ground state (9 atoms, 5×5×5 k-mesh, further k-points of its own for the field's response): 8 s on 16 vCPUs (AMD EPYC)."]}}